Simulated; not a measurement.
{"formula": "Cs3Pu2Br9", "space_group": "P-3m1", "property": "relaxed structure and formation energy", "method": {"name": "r²SCAN+U (U = 1 eV on Pu)", "program": "dft", "known_error": "On 18 oxides and halides of Np and Pu in our tests, each left out of the fit of its elements' energies, it missed measured formation enthalpies by 0.04 eV per atom on average, but, partly against estimated enthalpies, it put some halides 0.05 to 0.27 too low."}, "notes": ["A learned potential took the relaxation's first steps, and DFT finished it. No distortion of lower symmetry was looked for, except any that an order of spins or orbitals brings, so the crystal may be unstable against one.", "The values with spin–orbit coupling rest on a further run, with no atom moved and the spins started along c. All the others leave it out.", "The hull is built from a list of measured and predicted phases of these elements, in the same method. Most of those were relaxed by a learned potential and then loosely by DFT, which in a few left the potential's cell as it was.", "The energies of the metals with a U, and of O₂, F₂ and Cl₂, each have a shift that is fitted to measured formation enthalpies.", "The density takes Pu's mass number as 244.", "A label such as Cs1 counts that element's sites, in the structure's order.", "The formation energy is relative to bcc Cs, Pu's fitted energy and solid Br₂.", "The moments on plutonium are the spins alone, without the orbital moment, which opposes the spin and is usually as large or larger. The real moments on plutonium, and their order, may be quite different, or they may vanish. With five 5f electrons plutonium's real moment is about 1 μB at most, and with six it is zero, so a larger spin here doesn't mean a larger real moment.", "Plutonium has no stable isotope, so this crystal is radioactive.", "Its gap is called direct or indirect in the zone of the magnetic cell, which is twice as large as the crystal's primitive cell and folds its bands.", "The formation energy isn't corrected for spin–orbit coupling.", "In our tests on NpO₂ and PuO₂, the gap in r²SCAN+U was 0.9 to 1.4 eV too narrow (against the measured gaps in McCleskey et al., J. Appl. Phys. 113, 013515, 2013).", "With spin–orbit coupling a gap in r²SCAN+U is usually too narrow, so it needn't be nearer the real one than the gap without.", "r²SCAN+U can choose the wrong magnetic order, or give one to a crystal that really has none."], "caution": "Some of these results are doubtful; see the notes after them.", "values": {"formation_energy_eV_per_atom": -2.044, "energy_above_hull_meV_per_atom": 24, "band_gap_eV": 1.99, "gap_is_direct": true, "least_direct_gap_eV": 1.99, "density_g_per_cm3": 4.74, "volume_Å3_per_atom": 40.18, "magnetic_order": "antiferromagnetic", "kind_of_order_is_decided_in_this_method": true, "net_moment_μB_per_formula_unit": 0.0, "band_gap_with_spin_orbit_eV": 1.8, "dimensions_of_bonding": 3, "is_polar": false, "nearest_neighbours_Å": {"Pu–Br": 2.78, "Cs–Br": 3.92}, "neighbours": {"Cs1": "12 Br (6 at 4.01 and 6 at 4.04 Å) [CsBr₁₂ cuboctahedron]", "Cs2": "12 Br (3 at 3.92, 6 at 4.02 and 3 at 4.29 Å) [CsBr₁₂ cuboctahedron]", "Pu": "6 Br (3 at 2.78 and 3 at 2.96 Å) [PuBr₆ octahedron, angles 85 to 94°]", "Br1": "2 Pu at 2.96 Å (180° apart) and 4 Cs (2 at 4.01 and 2 at 4.29 Å)", "Br2": "1 Pu at 2.78 Å and 4 Cs (1 at 3.92, 2 at 4.02 and 1 at 4.04 Å)"}, "lowest_mixture_of_other_formulas": [{"formula": "Cs3PuBr6", "space_group": "P2_1/c", "share_of_atoms": 0.571, "formation_energy_eV_per_atom": -2.081, "structure_is_by_analogy": true}, {"formula": "CsPu2Br7", "space_group": "Pnma", "share_of_atoms": 0.429, "formation_energy_eV_per_atom": -2.049, "structure_is_by_analogy": true}], "energy_above_that_mixture_meV_per_atom": 24}, "structure": {"cell": {"a": 8.027, "c": 10.081}, "sites": [["Cs", "1a", 0, 0, 0], ["Cs", "2d", "1/3", "2/3", 0.3583], ["Pu", "2d", "1/3", "2/3", 0.8165], ["Br", "3e", 0.5, 0, 0], ["Br", "6i", 0.1643, 0.8357, 0.6693]], "relaxed_in": "r²SCAN+U (U = 1 eV on Pu)", "before_relaxation": {"source": "a calculated one, made by putting other elements into a structure from the Materials Project or the Crystallography Open Database and relaxing it with the learned potential PET-OMat", "space_group": "P-3m1", "cell": {"a": 8.174, "c": 10.202}, "sites": [["Cs", "1a", 0, 0, 0], ["Cs", "2d", "1/3", "2/3", 0.3657], ["Pu", "2d", "1/3", "2/3", 0.8244], ["Br", "3e", 0.5, 0, 0], ["Br", "6i", 0.1686, 0.8314, 0.6757]]}}, "notes_on_the_results": {"notes": ["Through its 6 Br, Pu shares corners with 3 Pu (Pu–Br–Pu 180°). That count leaves out Cs.", "Another structure of this formula, one from Alexandria in space group R-3c, lies 13 meV per atom below the crystal. That structure has a formation energy of −2.057 eV per atom and 39.3 Å³ per atom, and is listed with 28 atoms in its primitive cell. On its own mesh of k-points, that structure's gap is 1.9 eV in r²SCAN+U (a full calculation may find another magnetic order, and a gap that differs by about 1 eV).", "An order of the f orbitals strains the crystal by up to 0.3% and shifts atoms by up to 0.05 Å, which is averaged out in the structure that is given. Before that averaging, Pu has 6 Br at 2.78 to 2.99 Å.", "Occupations of the f shells' natural orbitals, out of 1 for each spin, with U = 1 eV on Pu: Pu, majority 1.00, 0.99 × 4, 0.07 × 2 and minority 0.04 × 2, 0.03, 0.02 × 3, 0.00. These 5f orbitals are found without spin–orbit coupling, which would mix them, so the real states are combinations of them.", "The electrons with a U may settle in several states, and this is the lowest that a search found in this cell. The orbitals with a U have less symmetry than the starting structure, and the atoms were free to follow."]}, "run_times": {"relaxation_and_ground_state": ["r²SCAN+U single point, 9 runs (14 atoms, spin-polarised): from 44 s (18 k-points, light settings) to 2.9 min (18 k-points) on 4 vCPUs (Intel Xeon), summing to 11 min.", "r²SCAN+U single point, 13 runs (spin-polarised, light settings): from 16 s (28 atoms, 9 k-points) to 69 s (28 atoms, 18 k-points) on 16 vCPUs, summing to 7.5 min.", "r²SCAN+U search for the lowest filling of the orbitals, 3 runs (spin-polarised, light settings): from 81 s (28 atoms, 4 k-points) to 7.1 min (14 atoms, 9 k-points) on 4 vCPUs (Intel Xeon), summing to 10 min.", "r²SCAN+U relaxation, 6 runs (spin-polarised): from 71 s (14 atoms, 18 k-points, 3 steps) to 4.8 min (28 atoms, 45 k-points, 2 steps) on 16 vCPUs (Intel Xeon), summing to 19 min.", "r²SCAN+U single point with band energies, 3 runs (28 atoms, spin-polarised): from 78 s (9 k-points, bands at 10 k-points) to 4.9 min (45 k-points, bands at 50 k-points) on 16 vCPUs (Intel Xeon), summing to 10 min.", "r²SCAN+U+SOC single point with band energies (28 atoms, 9 k-points, bands at 10 k-points): 29 min on 16 vCPUs (Intel Xeon).", "r²SCAN+U+SOC single point with band energies (28 atoms, 9 k-points, with a search for the band edges over many further k-points): 2.1 h on 32 vCPUs (Intel Xeon).", "Together these used 85 vCPU-hours."]}}